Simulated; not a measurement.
{"formula": "Ba2LaTi3O9", "space_group": "Cmmm", "property": "orbital make-up of the electronic states", "method": {"name": "r²SCAN+U (U = 1.4 eV on Ti), with Löwdin's projections of the states", "program": "our DFT code", "known_error": "In our tests on eleven compounds of Cr to Ni, VASP's U, which acts on other orbitals than our DFT code's, gave the d states 1 to 9 points more of the valence edge, in one made the lowest empty state another band's, and moved the d states' centre up by up to 0.4 eV and the anion's p down by up to 0.6 in the five where those were compared, while another choice of orbitals often changes a share by 10 to 60% of itself."}, "notes": ["Our DFT code projects the states on free atoms' orbitals, made orthogonal by Löwdin's method, and our own script averages over energy, so counts and shares are approximate.", "A shell's centre is the mean energy of the middle 80% of its filled states, over all its element's atoms, and its marks are the means around their 10% and 90% points. Its count includes its share of the bonds, so a formally empty shell has one too.", "What a shell has below the lowest energy that is counted, as in the 2s bands of N, O and F, is left out, so its count can be short.", "Energies are from the Fermi level, and states are counted down to −12 eV, or −17 for Ba 5p. A shell may have gaps between its marks, so its centre is a mean and needn't be a level. Weight in a distant band can pull a mark far out, and the centre too.", "The U lowers the filled states of the shell that it acts on and raises the empty ones, so these figures depend on its size.", "Densities of states are of both spins, and are converged to about 5%, except beside narrow peaks and in dips. Those at the Fermi level are averaged over about 0.1 eV, so beside a steep edge they take in its tail.", "The rest of the states lies in shells that aren't named, such as most elements' outer s, or in no orbital, as between the atoms. Most metals' empty p shells aren't projected on, so their neighbours' counts and shares take in part of that weight.", "The empty d shell of Ba is projected on for the shares, and not for the counts.", "The d shells of Ba and La are wide enough to take in part of the neighbours' states, so their weight in the filled states and at the Fermi level can be too high.", "The f shell of La is empty in the free atom, so its count is mixed in from other states, and its weight in the filled states and at the Fermi level depends much on the projection.", "These states are calculated without spin–orbit coupling, which would split Ba 5p.", "The remaining notes are on the crystal's structure and ground state.", "r²SCAN+U can choose the wrong magnetic order, or give one to a crystal that really has none."], "caution": "The crystal's structure or ground state is in some doubt; see the notes after the results.", "structure": {"cell": {"a": 5.636, "b": 16.887, "c": 3.971}, "sites": [["Ba", "4i", 0, 0.3325, 0], ["La", "2a", 0, 0, 0], ["Ti", "2c", 0.5, 0, 0.5], ["Ti", "4j", 0, 0.1663, 0.5], ["O", "2b", 0.5, 0, 0], ["O", "4f", 0.25, 0.25, 0.5], ["O", "4i", 0, 0.1593, 0], ["O", "8q", 0.2409, 0.0789, 0.5]], "relaxed_in": "r²SCAN+U (U = 1.4 eV on Ti)", "starting_structure": "a guess, made by putting other elements into another crystal's structure, and relaxing or resizing it with learned potentials"}, "values": {"filled_shells": {"Ba 5p": {"electrons_per_atom": 5.9, "centre_eV": -13.26, "lower_mark_eV": -13.6, "upper_mark_eV": -11.4}, "La 5d": {"electrons_per_atom": 1.1, "centre_eV": -5.64, "lower_mark_eV": -6.9, "upper_mark_eV": -3.9}, "La 4f": {"electrons_per_atom": 0.2, "centre_eV": -4.54, "lower_mark_eV": -6.4, "upper_mark_eV": -2.7}, "Ti 3d": {"electrons_per_atom": 2.0, "centre_eV": -5.44, "lower_mark_eV": -6.9, "upper_mark_eV": -0.8}, "O 2p": {"electrons_per_atom": 5.0, "centre_eV": -5.12, "lower_mark_eV": -6.8, "upper_mark_eV": -3.6}}, "states_at_the_fermi_level_per_eV_per_atom": 0.15, "mean_states_per_eV_per_atom_in_ranges_from_the_fermi_level": {"−1.5 to 0 eV": 0.045, "−0.3 to 0 eV": 0.14, "0 to 0.3 eV": 0.24, "0 to 1.5 eV": 0.58}, "shares_at_the_fermi_level_percent": {"Ti 3d": 86, "O 2p": 8, "Ba 5d": 2, "La 4f": 2, "La 5d": 1, "the rest": 1}, "states_at_the_fermi_level_per_eV_per_atom_of_its_element": {"Ba 5d": 0.02, "La 5d": 0.033, "La 4f": 0.039, "Ti 3d": 0.66, "O 2p": 0.02}}, "ground_state": {"method": "r²SCAN+U", "program": "our DFT code", "energy_above_hull_meV_per_atom": 0, "magnetic_order": "ferromagnetic"}, "notes_on_the_results": {"notes": ["Within 1.5 eV of the Fermi level the density of states, per eV and atom and averaged over about 0.1 eV, is highest (1.13) at the upper end of that range. Unaveraged, it is under 0.002, as in a gap or a very light band, from about −3.14 to −0.64 eV.", "The remaining notes are on the crystal's structure and ground state.", "The electrons with a U may settle in several states, and this is the lowest that a search found in this cell.", "The ground state's Fermi level lies about 0.6 eV above a gap of about 2.5 eV, with 1 electron between them for every 15 atoms.", "The crystal comes out as a metal with its U, which suits insulators: a U favours moments, and an order of charges or orbitals that would open a gap can be missed."]}, "run_times": {"this_property": ["Our DFT code, r²SCAN+U single point with density of states, 2 runs (15 atoms, 441 k-points, 2,448-point k-mesh for the density of states, spin-polarised): 3.9 min each on 16 vCPUs (Intel Xeon).", "Of these, the runs added for the analysis of the shells (methods run: r²SCAN+U) used 62 vCPU-minutes.", "Of these, the runs added for the analysis of the Fermi level (methods run: r²SCAN+U) used 63 vCPU-minutes.", "A calculation may also rest on runs that weren't added for it."]}}